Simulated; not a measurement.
{"material": "amorphous Dy₀.₆Si₀.₄O₁.₂₄N₀.₃₁ on GaN", "family": "amorphous insulators on GaN and silicon carbide", "design": {"channel": "GaN", "host": "Dy", "guest": "Si", "share": 0.4, "nitrogen": 0.2}, "what": "one periodic stack of amorphous Dy₀.₆Si₀.₄O₁.₂₄N₀.₃₁ and GaN(0001), with two interfaces", "formula": "Dy27Ga120H18N135O63Si18", "method": "Quenched from the melt with the learned potential PET-MAD, and partly relaxed in r²SCAN (our DFT code) with the channel's inner planes held. The barriers use this stack's line-up, HSE06 edges for the channel, and dielectric-dependent PBE0 edges for the vibrating glass. The channel is two mirrored halves, whose backs are capped with hydrogen and face each other across a gap.", "check_against_measurements": {"summary": "Barriers for holes were compared with 18 photoemission values from three groups, mostly of simple oxides on GaN. A change of insulator within one group's values was 0.63 eV off, against 1.03 eV for predicting no change, but among the metal oxides alone it was hardly better than predicting no change. Barriers for electrons failed the same check (1.6 eV off, no better than no change), and oxynitrides, the interface's own dipole and the other properties are unchecked.", "properties": {"barrier for holes": {"bar": "missed, with an error in a change of 0.63 eV, where 0.5 was allowed and predicting no change gives 1.03", "least_change_taken_as_resolved": "0.65 eV"}}, "failed": {"barrier for electrons": "an error in a change of 1.63 eV, against a bar of 0.50 and 1.60 for predicting no change"}}, "known_limit": "Against 12 measured cases on GaN and SiC, ten of this method's conduction edges were within about 0.8 eV, as often high as low. MgO's was about 3 eV too low, and that of an oxide of Al and Ti 1.5 eV too high. So a change in the barrier for electrons between insulators was no better than predicting none. Where our DFT code holds a lanthanide's 4f shell in the core, it uses pslibrary's PAW files with an added f projector. That projector was set by agreement with VASP, so a repeat in VASP isn't wholly independent.", "caveats": ["The learned potential treated Dy as Y. DFT has Dy with its 4f shell in the core, so the edges leave out any 4f levels.", "By our own rule, a cell is partly crystallised if its cations' strongest Bragg peak is over half a perfect crystal's. Glassy ones have 0.15 to 0.4 of it, and some lie between.", "The hybrid's gaps of these glasses can miss those of real films by about 2 eV either way. Silica's is 9.9 eV against a measured 8.9 (Afanas'ev and Stesmans, 2000), and MgO's barriers on GaN are 2.3 eV for holes and 0.1 for electrons, against a measured 1.2 and 2.8 (Supardan and colleagues, 2019)."], "quench_ps": 13.8, "partly_crystallised": false, "strongest_bragg_peak_of_the_cations": 0.199, "barriers_ev": {"electrons": 2.236, "holes": -0.041}, "r2scan_gap_at_one_k_point_ev": 1.181, "largest_force_left_ev_angstrom": 0.044, "structure_from_learned_potential": {"lattice_angstrom": [[9.567, 5.524, 0.0], [-9.567, 5.524, 0.0], [0.0, 0.0, 46.852]], "sites_fractional": [["Ga", 0.9906, 0.4962, 0.6022], ["Ga", 0.1622, 0.8339, 0.5907], ["Ga", 0.0025, 0.0082, 0.5993], ["Ga", 0.1647, 0.3335, 0.5981], ["Ga", 0.3291, 0.6627, 0.5985], ["Ga", 0.327, 0.1682, 0.6002], ["Ga", 0.4974, 0.4993, 0.6008], ["Ga", 0.6714, 0.8367, 0.599], ["Ga", 0.4963, 0.9978, 0.5995], ["Ga", 0.654, 0.3276, 0.5981], ["Ga", 0.8303, 0.6719, 0.5991], ["Ga", 0.8312, 0.1686, 0.5998], ["N", 0.1583, 0.6633, 0.5858], ["N", 0.3309, 0.0017, 0.5855], ["N", 0.1648, 0.1682, 0.584], ["N", 0.3314, 0.4991, 0.5849], ["N", 0.4994, 0.8313, 0.586], ["N", 0.4926, 0.3314, 0.5842], ["N", 0.6636, 0.6675, 0.5854], ["N", 0.8341, 0.0043, 0.5848], ["N", 0.662, 0.1649, 0.5856], ["N", 0.8264, 0.5003, 0.5871], ["N", 0.9963, 0.8362, 0.5844], ["N", 0.9976, 0.3368, 0.5859], ["Ga", 0.1654, 0.6637, 0.5429], ["Ga", 0.3355, 0.003, 0.5428], ["Ga", 0.1668, 0.1668, 0.5431], ["Ga", 0.3337, 0.4991, 0.5436], ["Ga", 0.5006, 0.833, 0.5439], ["Ga", 0.4988, 0.3335, 0.5434], ["Ga", 0.6654, 0.6663, 0.5438], ["Ga", 0.8335, 0.0009, 0.5435], ["Ga", 0.6667, 0.1666, 0.5437], ["Ga", 0.8326, 0.5, 0.5443], ["Ga", 0.9973, 0.8339, 0.5423], ["Ga", 0.9996, 0.3336, 0.544], ["N", 0.0, 0.5, 0.5298], ["N", 0.1667, 0.8333, 0.5298], ["N", 0.0, 0.0, 0.5298], ["N", 0.1667, 0.3333, 0.5298], ["N", 0.3333, 0.6667, 0.5298], ["N", 0.3333, 0.1667, 0.5298], ["N", 0.5, 0.5, 0.5298], ["N", 0.6667, 0.8333, 0.5298], ["N", 0.5, 0.0, 0.5298], ["N", 0.6667, 0.3333, 0.5298], ["N", 0.8333, 0.6667, 0.5298], ["N", 0.8333, 0.1667, 0.5298], ["Ga", 0.0, 0.5, 0.488], ["Ga", 0.1667, 0.8333, 0.488], ["Ga", 0.0, 0.0, 0.488], ["Ga", 0.1667, 0.3333, 0.488], ["Ga", 0.3333, 0.6667, 0.488], ["Ga", 0.3333, 0.1667, 0.488], ["Ga", 0.5, 0.5, 0.488], ["Ga", 0.6667, 0.8333, 0.488], ["Ga", 0.5, 0.0, 0.488], ["Ga", 0.6667, 0.3333, 0.488], ["Ga", 0.8333, 0.6667, 0.488], ["Ga", 0.8333, 0.1667, 0.488], ["N", 0.1667, 0.6667, 0.4743], ["N", 0.3333, 1.0, 0.4743], ["N", 0.1667, 0.1667, 0.4743], ["N", 0.3333, 0.5, 0.4743], ["N", 0.5, 0.8333, 0.4743], ["N", 0.5, 0.3333, 0.4743], ["N", 0.6667, 0.6667, 0.4743], ["N", 0.8333, 1.0, 0.4743], ["N", 0.6667, 0.1667, 0.4743], ["N", 0.8333, 0.5, 0.4743], ["N", 0.0, 0.8333, 0.4743], ["N", 1.0, 0.3333, 0.4743], ["Ga", 0.1667, 0.6667, 0.4326], ["Ga", 0.3333, 1.0, 0.4326], ["Ga", 0.1667, 0.1667, 0.4326], ["Ga", 0.3333, 0.5, 0.4326], ["Ga", 0.5, 0.8333, 0.4326], ["Ga", 0.5, 0.3333, 0.4326], ["Ga", 0.6667, 0.6667, 0.4326], ["Ga", 0.8333, 1.0, 0.4326], ["Ga", 0.6667, 0.1667, 0.4326], ["Ga", 0.8333, 0.5, 0.4326], ["Ga", 0.0, 0.8333, 0.4326], ["Ga", 1.0, 0.3333, 0.4326], ["N", 0.0, 0.5, 0.4189], ["N", 0.1667, 0.8333, 0.4189], ["N", 0.0, 0.0, 0.4189], ["N", 0.1667, 0.3333, 0.4189], ["N", 0.3333, 0.6667, 0.4189], ["N", 0.3333, 0.1667, 0.4189], ["N", 0.5, 0.5, 0.4189], ["N", 0.6667, 0.8333, 0.4189], ["N", 0.5, 0.0, 0.4189], ["N", 0.6667, 0.3333, 0.4189], ["N", 0.8333, 0.6667, 0.4189], ["N", 0.8333, 0.1667, 0.4189], ["Ga", 0.0, 0.5, 0.3771], ["Ga", 0.1667, 0.8333, 0.3771], ["Ga", 0.0, 0.0, 0.3771], ["Ga", 0.1667, 0.3333, 0.3771], ["Ga", 0.3333, 0.6667, 0.3771], ["Ga", 0.3333, 0.1667, 0.3771], ["Ga", 0.5, 0.5, 0.3771], ["Ga", 0.6667, 0.8333, 0.3771], ["Ga", 0.5, 0.0, 0.3771], ["Ga", 0.6667, 0.3333, 0.3771], ["Ga", 0.8333, 0.6667, 0.3771], ["Ga", 0.8333, 0.1667, 0.3771], ["N", 0.1667, 0.6667, 0.3635], ["N", 0.3333, 1.0, 0.3635], ["N", 0.1667, 0.1667, 0.3635], ["N", 0.3333, 0.5, 0.3635], ["N", 0.5, 0.8333, 0.3635], ["N", 0.5, 0.3333, 0.3635], ["N", 0.6667, 0.6667, 0.3635], ["N", 0.8333, 1.0, 0.3635], ["N", 0.6667, 0.1667, 0.3635], ["N", 0.8333, 0.5, 0.3635], ["N", 0.0, 0.8333, 0.3635], ["N", 1.0, 0.3333, 0.3635], ["H", 0.3333, 1.0, 0.3417], ["H", 0.1667, 0.1667, 0.3417], ["H", 0.3333, 0.5, 0.3417], ["H", 0.5, 0.8333, 0.3417], ["H", 0.6667, 0.6667, 0.3417], ["H", 0.6667, 0.1667, 0.3417], ["H", 0.8333, 0.5, 0.3417], ["H", 0.0, 0.8333, 0.3417], ["H", 1.0, 0.3333, 0.3417], ["Ga", 0.0052, 0.4978, 0.0027], ["Ga", 0.1726, 0.828, 0.0008], ["Ga", 0.9999, 0.9991, 0.0065], ["Ga", 0.1689, 0.3305, 0.9989], ["Ga", 0.3407, 0.6658, 0.0018], ["Ga", 0.3349, 0.1621, 0.0053], ["Ga", 0.4988, 0.4908, 0.0014], ["Ga", 0.6627, 0.8281, 0.9939], ["Ga", 0.5033, 0.9982, 0.9999], ["Ga", 0.669, 0.3351, 0.0011], ["Ga", 0.8373, 0.6629, 0.9978], ["Ga", 0.837, 0.1701, 0.9976], ["N", 0.1716, 0.6648, 0.0153], ["N", 0.3344, 0.9943, 0.0146], ["N", 0.166, 0.1647, 0.0154], ["N", 0.3336, 0.4955, 0.0142], ["N", 0.5047, 0.8333, 0.0139], ["N", 0.5012, 0.3295, 0.016], ["N", 0.6692, 0.663, 0.0113], ["N", 0.8309, 0.9974, 0.0118], ["N", 0.6705, 0.168, 0.0131], ["N", 0.8396, 0.5015, 0.0142], ["N", 0.0035, 0.8314, 0.0119], ["N", 0.0037, 0.3291, 0.0135], ["Ga", 0.1677, 0.6664, 0.0563], ["Ga", 0.334, 0.9983, 0.0561], ["Ga", 0.1671, 0.1681, 0.0569], ["Ga", 0.333, 0.4993, 0.0557], ["Ga", 0.5012, 0.8335, 0.0551], ["Ga", 0.5012, 0.3341, 0.0568], ["Ga", 0.6673, 0.6673, 0.054], ["Ga", 0.8301, 0.9994, 0.0549], ["Ga", 0.6673, 0.167, 0.055], ["Ga", 0.8339, 0.5004, 0.0556], ["Ga", 0.0002, 0.8313, 0.0557], ["Ga", 0.0003, 0.3319, 0.0553], ["N", 0.0, 0.5, 0.0691], ["N", 0.1667, 0.8333, 0.0691], ["N", 0.0, 0.0, 0.0691], ["N", 0.1667, 0.3333, 0.0691], ["N", 0.3333, 0.6667, 0.0691], ["N", 0.3333, 0.1667, 0.0691], ["N", 0.5, 0.5, 0.0691], ["N", 0.6667, 0.8333, 0.0691], ["N", 0.5, 0.0, 0.0691], ["N", 0.6667, 0.3333, 0.0691], ["N", 0.8333, 0.6667, 0.0691], ["N", 0.8333, 0.1667, 0.0691], ["Ga", 0.0, 0.5, 0.1109], ["Ga", 0.1667, 0.8333, 0.1109], ["Ga", 0.0, 0.0, 0.1109], ["Ga", 0.1667, 0.3333, 0.1109], ["Ga", 0.3333, 0.6667, 0.1109], ["Ga", 0.3333, 0.1667, 0.1109], ["Ga", 0.5, 0.5, 0.1109], ["Ga", 0.6667, 0.8333, 0.1109], ["Ga", 0.5, 0.0, 0.1109], ["Ga", 0.6667, 0.3333, 0.1109], ["Ga", 0.8333, 0.6667, 0.1109], ["Ga", 0.8333, 0.1667, 0.1109], ["N", 0.1667, 0.6667, 0.1245], ["N", 0.3333, 1.0, 0.1245], ["N", 0.1667, 0.1667, 0.1245], ["N", 0.3333, 0.5, 0.1245], ["N", 0.5, 0.8333, 0.1245], ["N", 0.5, 0.3333, 0.1245], ["N", 0.6667, 0.6667, 0.1245], ["N", 0.8333, 1.0, 0.1245], ["N", 0.6667, 0.1667, 0.1245], ["N", 0.8333, 0.5, 0.1245], ["N", 0.0, 0.8333, 0.1245], ["N", 1.0, 0.3333, 0.1245], ["Ga", 0.1667, 0.6667, 0.1663], ["Ga", 0.3333, 1.0, 0.1663], ["Ga", 0.1667, 0.1667, 0.1663], ["Ga", 0.3333, 0.5, 0.1663], ["Ga", 0.5, 0.8333, 0.1663], ["Ga", 0.5, 0.3333, 0.1663], ["Ga", 0.6667, 0.6667, 0.1663], ["Ga", 0.8333, 1.0, 0.1663], ["Ga", 0.6667, 0.1667, 0.1663], ["Ga", 0.8333, 0.5, 0.1663], ["Ga", 0.0, 0.8333, 0.1663], ["Ga", 1.0, 0.3333, 0.1663], ["N", 0.0, 0.5, 0.18], ["N", 0.1667, 0.8333, 0.18], ["N", 0.0, 0.0, 0.18], ["N", 0.1667, 0.3333, 0.18], ["N", 0.3333, 0.6667, 0.18], ["N", 0.3333, 0.1667, 0.18], ["N", 0.5, 0.5, 0.18], ["N", 0.6667, 0.8333, 0.18], ["N", 0.5, 0.0, 0.18], ["N", 0.6667, 0.3333, 0.18], ["N", 0.8333, 0.6667, 0.18], ["N", 0.8333, 0.1667, 0.18], ["Ga", 0.0, 0.5, 0.2217], ["Ga", 0.1667, 0.8333, 0.2217], ["Ga", 0.0, 0.0, 0.2217], ["Ga", 0.1667, 0.3333, 0.2217], ["Ga", 0.3333, 0.6667, 0.2217], ["Ga", 0.3333, 0.1667, 0.2217], ["Ga", 0.5, 0.5, 0.2217], ["Ga", 0.6667, 0.8333, 0.2217], ["Ga", 0.5, 0.0, 0.2217], ["Ga", 0.6667, 0.3333, 0.2217], ["Ga", 0.8333, 0.6667, 0.2217], ["Ga", 0.8333, 0.1667, 0.2217], ["N", 0.1667, 0.6667, 0.2354], ["N", 0.3333, 1.0, 0.2354], ["N", 0.1667, 0.1667, 0.2354], ["N", 0.3333, 0.5, 0.2354], ["N", 0.5, 0.8333, 0.2354], ["N", 0.5, 0.3333, 0.2354], ["N", 0.6667, 0.6667, 0.2354], ["N", 0.8333, 1.0, 0.2354], ["N", 0.6667, 0.1667, 0.2354], ["N", 0.8333, 0.5, 0.2354], ["N", 0.0, 0.8333, 0.2354], ["N", 1.0, 0.3333, 0.2354], ["H", 0.3333, 1.0, 0.2572], ["H", 0.1667, 0.1667, 0.2572], ["H", 0.3333, 0.5, 0.2572], ["H", 0.5, 0.8333, 0.2572], ["H", 0.6667, 0.6667, 0.2572], ["H", 0.6667, 0.1667, 0.2572], ["H", 0.8333, 0.5, 0.2572], ["H", 0.0, 0.8333, 0.2572], ["H", 1.0, 0.3333, 0.2572], ["O", 0.0299, 0.0604, 0.8127], ["O", 0.9513, 0.4731, 0.6413], ["Dy", 0.5963, 0.354, 0.893], ["O", 0.0455, 0.5136, 0.964], ["N", 0.1547, 0.2127, 0.6886], ["Si", 0.5807, 0.138, 0.8156], ["Dy", 0.8571, 0.7439, 0.7715], ["O", 0.3239, 0.9036, 0.889], ["O", 0.5043, 0.3421, 0.6856], ["O", 0.5847, 0.1051, 0.7015], ["Dy", 0.9848, 0.3607, 0.9248], ["N", 0.8362, 0.1255, 0.7002], ["O", 0.7912, 0.8266, 0.8254], ["O", 0.8068, 0.9377, 0.9047], ["Dy", 0.6536, 0.0005, 0.665], ["Si", 0.4378, 0.8839, 0.8199], ["Dy", 0.9281, 0.8135, 0.9114], ["Dy", 0.6454, 0.7792, 0.7174], ["O", 0.3622, 0.2632, 0.9186], ["O", 0.1476, 0.3032, 0.6378], ["O", 0.2922, 0.6379, 0.6365], ["O", 0.9967, 0.9338, 0.8635], ["O", 0.275, 0.7714, 0.8266], ["O", 0.3213, 0.1623, 0.9664], ["O", 0.7071, 0.1822, 0.749], ["O", 0.6667, 0.5538, 0.9212], ["Dy", 0.9875, 0.0796, 0.7203], ["N", 0.4808, 0.7865, 0.6853], ["Si", 0.9231, 0.9736, 0.8374], ["O", 0.204, 0.5556, 0.7622], ["Si", 0.1891, 0.9108, 0.721], ["N", 0.6023, 0.3038, 0.809], ["Si", 0.867, 0.8641, 0.6513], ["O", 0.4971, 0.316, 0.7576], ["Dy", 0.7845, 0.4855, 0.6626], ["N", 0.0176, 0.0109, 0.64], ["Si", 0.4734, 0.3271, 0.6514], ["O", 0.8182, 0.4349, 0.9203], ["O", 0.5344, 0.8127, 0.8127], ["Si", 0.8912, 0.7555, 0.7069], ["O", 0.8199, 0.1837, 0.8981], ["Dy", 0.5014, 0.6221, 0.9334], ["O", 0.1271, 0.9737, 0.9199], ["Si", 0.2612, 0.4569, 0.8726], ["Dy", 0.4649, 0.0446, 0.7439], ["Dy", 0.335, 0.011, 0.9349], ["N", 0.8832, 0.4905, 0.8249], ["O", 0.9736, 0.3508, 0.7445], ["N", 0.2392, 0.8154, 0.7413], ["O", 0.021, 0.8659, 0.7291], ["Si", 0.7613, 0.5098, 0.942], ["O", 0.4442, 0.4463, 0.9627], ["O", 0.8823, 0.0827, 0.8543], ["Si", 0.7449, 0.1978, 0.7138], ["Si", 0.5408, 0.3949, 0.7877], ["O", 0.7433, 0.1693, 0.81], ["O", 0.419, 0.4104, 0.8044], ["O", 0.6101, 0.3144, 0.6377], ["O", 0.3233, 0.4839, 0.9047], ["Dy", 0.3758, 0.553, 0.6687], ["O", 0.7605, 0.6668, 0.7283], ["N", 0.4992, 0.4865, 0.6406], ["O", 0.7068, 0.2997, 0.8601], ["O", 0.4776, 0.9722, 0.6381], ["Dy", 0.5512, 0.6205, 0.8281], ["Si", 0.891, 0.0901, 0.8902], ["Dy", 0.1908, 0.2706, 0.8084], ["Dy", 0.1439, 0.711, 0.7853], ["O", 0.8508, 0.712, 0.639], ["O", 0.8454, 0.1929, 0.9585], ["N", 0.478, 0.0054, 0.792], ["O", 0.0471, 0.1887, 0.9023], ["O", 0.0188, 0.7901, 0.8023], ["N", 0.6391, 0.8218, 0.9549], ["Si", 0.1029, 0.3854, 0.766], ["Dy", 0.6727, 0.0266, 0.9342], ["O", 0.3242, 0.6508, 0.9618], ["O", 0.1044, 0.4507, 0.8726], ["O", 0.8695, 0.6606, 0.9577], ["O", 0.5007, 0.0125, 0.9612], ["O", 0.9292, 0.6471, 0.6926], ["Si", 0.3196, 0.2938, 0.9499], ["Dy", 0.9874, 0.3096, 0.6678], ["O", 0.5389, 0.8622, 0.7462], ["N", 0.5148, 0.0215, 0.845], ["O", 0.7252, 0.8633, 0.6383], ["O", 0.9404, 0.5821, 0.7615], ["Dy", 0.8371, 0.3688, 0.7803], ["N", 0.3166, 0.185, 0.6408], ["Si", 0.1845, 0.6529, 0.9509], ["O", 0.8244, 0.3606, 0.699], ["Dy", 0.3628, 0.3138, 0.7211], ["O", 0.2834, 0.0752, 0.7306], ["O", 0.1786, 0.5506, 0.6938], ["O", 0.1963, 0.8851, 0.6877], ["Dy", 0.9009, 0.6978, 0.8414], ["O", 0.6649, 0.5625, 0.7891], ["O", 0.998, 0.7043, 0.8815], ["Dy", 0.0143, 0.5459, 0.7205], ["Si", 0.713, 0.4141, 0.8365], ["O", 0.2303, 0.3125, 0.8559], ["O", 0.4027, 0.1643, 0.8695], ["O", 0.1958, 0.8018, 0.9612], ["Dy", 0.6848, 0.9734, 0.7799], ["O", 0.8229, 0.1698, 0.6388], ["N", 0.8514, 0.8593, 0.6877], ["O", 0.4404, 0.5502, 0.7166], ["O", 0.5406, 0.1127, 0.906], ["Dy", 0.1812, 0.6907, 0.8736], ["Dy", 0.3451, 0.6855, 0.7283], ["Dy", 0.9167, 0.3154, 0.8437], ["O", 0.8147, 0.9159, 0.7544], ["Dy", 0.3112, 0.8086, 0.6633], ["O", 0.1737, 0.2892, 0.7572], ["Dy", 0.1975, 0.1322, 0.8847], ["Si", 0.1606, 0.1666, 0.6538], ["N", 0.0434, 0.3533, 0.8004], ["Si", 0.4517, 0.0493, 0.8757], ["O", 0.6635, 0.3923, 0.965], ["O", 0.3725, 0.5916, 0.8542], ["O", 0.1777, 0.2969, 0.9595], ["O", 0.1614, 0.6201, 0.9178], ["N", 0.6645, 0.5211, 0.8531]]}, "structure_after_r2scan": {"lattice_angstrom": [[9.567, 5.524, 0.0], [-9.567, 5.524, 0.0], [0.0, 0.0, 46.852]], "sites_fractional": [["Ga", 0.9919, 0.4975, 0.602], ["Ga", 0.1632, 0.8355, 0.5912], ["Ga", 0.004, 0.01, 0.5991], ["Ga", 0.1656, 0.3348, 0.598], ["Ga", 0.3311, 0.6641, 0.5986], ["Ga", 0.3285, 0.1707, 0.6002], ["Ga", 0.4985, 0.5015, 0.6007], ["Ga", 0.6726, 0.8385, 0.5991], ["Ga", 0.4973, 0.9988, 0.5998], ["Ga", 0.6549, 0.3294, 0.5985], ["Ga", 0.8309, 0.6733, 0.5991], ["Ga", 0.8324, 0.1697, 0.6], ["N", 0.16, 0.6651, 0.5858], ["N", 0.332, 0.0032, 0.5855], ["N", 0.1662, 0.1698, 0.5838], ["N", 0.3319, 0.5001, 0.5847], ["N", 0.5009, 0.8328, 0.5859], ["N", 0.4941, 0.3331, 0.5842], ["N", 0.6651, 0.6696, 0.5853], ["N", 0.8354, 0.0059, 0.5847], ["N", 0.663, 0.1666, 0.5857], ["N", 0.8273, 0.5018, 0.587], ["N", 0.9972, 0.8373, 0.5844], ["N", 0.9983, 0.3378, 0.5857], ["Ga", 0.1654, 0.6639, 0.5432], ["Ga", 0.3357, 0.0032, 0.5431], ["Ga", 0.1669, 0.1672, 0.5432], ["Ga", 0.3337, 0.4992, 0.5437], ["Ga", 0.5009, 0.8332, 0.5441], ["Ga", 0.499, 0.3337, 0.5435], ["Ga", 0.6655, 0.6666, 0.5439], ["Ga", 0.8336, 0.0012, 0.5437], ["Ga", 0.6667, 0.1669, 0.544], ["Ga", 0.8324, 0.5001, 0.5445], ["Ga", 0.9975, 0.8339, 0.5426], ["Ga", 0.9997, 0.3336, 0.5441], ["N", 0.0, 0.5, 0.5298], ["N", 0.1667, 0.8333, 0.5298], ["N", 0.0, 0.0, 0.5298], ["N", 0.1667, 0.3333, 0.5298], ["N", 0.3333, 0.6667, 0.5298], ["N", 0.3333, 0.1667, 0.5298], ["N", 0.5, 0.5, 0.5298], ["N", 0.6667, 0.8333, 0.5298], ["N", 0.5, 0.0, 0.5298], ["N", 0.6667, 0.3333, 0.5298], ["N", 0.8333, 0.6667, 0.5298], ["N", 0.8333, 0.1667, 0.5298], ["Ga", 0.0, 0.5, 0.488], ["Ga", 0.1667, 0.8333, 0.488], ["Ga", 0.0, 0.0, 0.488], ["Ga", 0.1667, 0.3333, 0.488], ["Ga", 0.3333, 0.6667, 0.488], ["Ga", 0.3333, 0.1667, 0.488], ["Ga", 0.5, 0.5, 0.488], ["Ga", 0.6667, 0.8333, 0.488], ["Ga", 0.5, 0.0, 0.488], ["Ga", 0.6667, 0.3333, 0.488], ["Ga", 0.8333, 0.6667, 0.488], ["Ga", 0.8333, 0.1667, 0.488], ["N", 0.1667, 0.6667, 0.4743], ["N", 0.3333, 1.0, 0.4743], ["N", 0.1667, 0.1667, 0.4743], ["N", 0.3333, 0.5, 0.4743], ["N", 0.5, 0.8333, 0.4743], ["N", 0.5, 0.3333, 0.4743], ["N", 0.6667, 0.6667, 0.4743], ["N", 0.8333, 1.0, 0.4743], ["N", 0.6667, 0.1667, 0.4743], ["N", 0.8333, 0.5, 0.4743], ["N", 0.0, 0.8333, 0.4743], ["N", 1.0, 0.3333, 0.4743], ["Ga", 0.1667, 0.6667, 0.4326], ["Ga", 0.3333, 1.0, 0.4326], ["Ga", 0.1667, 0.1667, 0.4326], ["Ga", 0.3333, 0.5, 0.4326], ["Ga", 0.5, 0.8333, 0.4326], ["Ga", 0.5, 0.3333, 0.4326], ["Ga", 0.6667, 0.6667, 0.4326], ["Ga", 0.8333, 1.0, 0.4326], ["Ga", 0.6667, 0.1667, 0.4326], ["Ga", 0.8333, 0.5, 0.4326], ["Ga", 0.0, 0.8333, 0.4326], ["Ga", 1.0, 0.3333, 0.4326], ["N", 0.0, 0.5, 0.4189], ["N", 0.1667, 0.8333, 0.4189], ["N", 0.0, 0.0, 0.4189], ["N", 0.1667, 0.3333, 0.4189], ["N", 0.3333, 0.6667, 0.4189], ["N", 0.3333, 0.1667, 0.4189], ["N", 0.5, 0.5, 0.4189], ["N", 0.6667, 0.8333, 0.4189], ["N", 0.5, 0.0, 0.4189], ["N", 0.6667, 0.3333, 0.4189], ["N", 0.8333, 0.6667, 0.4189], ["N", 0.8333, 0.1667, 0.4189], ["Ga", 0.0, 0.5, 0.3771], ["Ga", 0.1667, 0.8333, 0.3771], ["Ga", 0.0, 0.0, 0.3771], ["Ga", 0.1667, 0.3333, 0.3771], ["Ga", 0.3333, 0.6667, 0.3771], ["Ga", 0.3333, 0.1667, 0.3771], ["Ga", 0.5, 0.5, 0.3771], ["Ga", 0.6667, 0.8333, 0.3771], ["Ga", 0.5, 0.0, 0.3771], ["Ga", 0.6667, 0.3333, 0.3771], ["Ga", 0.8333, 0.6667, 0.3771], ["Ga", 0.8333, 0.1667, 0.3771], ["N", 0.1667, 0.6667, 0.3635], ["N", 0.3333, 1.0, 0.3635], ["N", 0.1667, 0.1667, 0.3635], ["N", 0.3333, 0.5, 0.3635], ["N", 0.5, 0.8333, 0.3635], ["N", 0.5, 0.3333, 0.3635], ["N", 0.6667, 0.6667, 0.3635], ["N", 0.8333, 1.0, 0.3635], ["N", 0.6667, 0.1667, 0.3635], ["N", 0.8333, 0.5, 0.3635], ["N", 0.0, 0.8333, 0.3635], ["N", 1.0, 0.3333, 0.3635], ["H", 0.3333, 1.0, 0.3417], ["H", 0.1667, 0.1667, 0.3417], ["H", 0.3333, 0.5, 0.3417], ["H", 0.5, 0.8333, 0.3417], ["H", 0.6667, 0.6667, 0.3417], ["H", 0.6667, 0.1667, 0.3417], ["H", 0.8333, 0.5, 0.3417], ["H", 0.0, 0.8333, 0.3417], ["H", 1.0, 0.3333, 0.3417], ["Ga", 0.0054, 0.4984, 0.0021], ["Ga", 0.1729, 0.8285, 0.0002], ["Ga", 0.0, 0.9998, 0.0061], ["Ga", 0.1695, 0.3312, 0.9986], ["Ga", 0.3406, 0.6664, 0.0011], ["Ga", 0.3354, 0.1626, 0.0044], ["Ga", 0.4992, 0.4919, 0.0011], ["Ga", 0.663, 0.8291, 0.9934], ["Ga", 0.5036, 0.9986, 0.9994], ["Ga", 0.6692, 0.3358, 0.0005], ["Ga", 0.8372, 0.663, 0.9974], ["Ga", 0.8375, 0.1712, 0.9973], ["N", 0.1718, 0.6655, 0.015], ["N", 0.3344, 0.9949, 0.0143], ["N", 0.167, 0.1655, 0.015], ["N", 0.334, 0.4964, 0.014], ["N", 0.5041, 0.8334, 0.0137], ["N", 0.5015, 0.3301, 0.0156], ["N", 0.6696, 0.6633, 0.0112], ["N", 0.8316, 0.9988, 0.0119], ["N", 0.6707, 0.1689, 0.0129], ["N", 0.8399, 0.5016, 0.014], ["N", 0.0038, 0.8319, 0.0119], ["N", 0.0046, 0.3302, 0.0134], ["Ga", 0.1678, 0.6664, 0.056], ["Ga", 0.3341, 0.9984, 0.0558], ["Ga", 0.1673, 0.1683, 0.0565], ["Ga", 0.333, 0.4996, 0.0554], ["Ga", 0.501, 0.8336, 0.0548], ["Ga", 0.5013, 0.3341, 0.0564], ["Ga", 0.6673, 0.6673, 0.0538], ["Ga", 0.83, 0.9996, 0.0547], ["Ga", 0.6672, 0.1671, 0.0547], ["Ga", 0.834, 0.5004, 0.0553], ["Ga", 0.0002, 0.8312, 0.0554], ["Ga", 0.0004, 0.3321, 0.055], ["N", 0.0, 0.5, 0.0691], ["N", 0.1667, 0.8333, 0.0691], ["N", 0.0, 0.0, 0.0691], ["N", 0.1667, 0.3333, 0.0691], ["N", 0.3333, 0.6667, 0.0691], ["N", 0.3333, 0.1667, 0.0691], ["N", 0.5, 0.5, 0.0691], ["N", 0.6667, 0.8333, 0.0691], ["N", 0.5, 0.0, 0.0691], ["N", 0.6667, 0.3333, 0.0691], ["N", 0.8333, 0.6667, 0.0691], ["N", 0.8333, 0.1667, 0.0691], ["Ga", 0.0, 0.5, 0.1109], ["Ga", 0.1667, 0.8333, 0.1109], ["Ga", 0.0, 0.0, 0.1109], ["Ga", 0.1667, 0.3333, 0.1109], ["Ga", 0.3333, 0.6667, 0.1109], ["Ga", 0.3333, 0.1667, 0.1109], ["Ga", 0.5, 0.5, 0.1109], ["Ga", 0.6667, 0.8333, 0.1109], ["Ga", 0.5, 0.0, 0.1109], ["Ga", 0.6667, 0.3333, 0.1109], ["Ga", 0.8333, 0.6667, 0.1109], ["Ga", 0.8333, 0.1667, 0.1109], ["N", 0.1667, 0.6667, 0.1245], ["N", 0.3333, 1.0, 0.1245], ["N", 0.1667, 0.1667, 0.1245], ["N", 0.3333, 0.5, 0.1245], ["N", 0.5, 0.8333, 0.1245], ["N", 0.5, 0.3333, 0.1245], ["N", 0.6667, 0.6667, 0.1245], ["N", 0.8333, 1.0, 0.1245], ["N", 0.6667, 0.1667, 0.1245], ["N", 0.8333, 0.5, 0.1245], ["N", 0.0, 0.8333, 0.1245], ["N", 1.0, 0.3333, 0.1245], ["Ga", 0.1667, 0.6667, 0.1663], ["Ga", 0.3333, 1.0, 0.1663], ["Ga", 0.1667, 0.1667, 0.1663], ["Ga", 0.3333, 0.5, 0.1663], ["Ga", 0.5, 0.8333, 0.1663], ["Ga", 0.5, 0.3333, 0.1663], ["Ga", 0.6667, 0.6667, 0.1663], ["Ga", 0.8333, 1.0, 0.1663], ["Ga", 0.6667, 0.1667, 0.1663], ["Ga", 0.8333, 0.5, 0.1663], ["Ga", 0.0, 0.8333, 0.1663], ["Ga", 1.0, 0.3333, 0.1663], ["N", 0.0, 0.5, 0.18], ["N", 0.1667, 0.8333, 0.18], ["N", 0.0, 0.0, 0.18], ["N", 0.1667, 0.3333, 0.18], ["N", 0.3333, 0.6667, 0.18], ["N", 0.3333, 0.1667, 0.18], ["N", 0.5, 0.5, 0.18], ["N", 0.6667, 0.8333, 0.18], ["N", 0.5, 0.0, 0.18], ["N", 0.6667, 0.3333, 0.18], ["N", 0.8333, 0.6667, 0.18], ["N", 0.8333, 0.1667, 0.18], ["Ga", 0.0, 0.5, 0.2217], ["Ga", 0.1667, 0.8333, 0.2217], ["Ga", 0.0, 0.0, 0.2217], ["Ga", 0.1667, 0.3333, 0.2217], ["Ga", 0.3333, 0.6667, 0.2217], ["Ga", 0.3333, 0.1667, 0.2217], ["Ga", 0.5, 0.5, 0.2217], ["Ga", 0.6667, 0.8333, 0.2217], ["Ga", 0.5, 0.0, 0.2217], ["Ga", 0.6667, 0.3333, 0.2217], ["Ga", 0.8333, 0.6667, 0.2217], ["Ga", 0.8333, 0.1667, 0.2217], ["N", 0.1667, 0.6667, 0.2354], ["N", 0.3333, 1.0, 0.2354], ["N", 0.1667, 0.1667, 0.2354], ["N", 0.3333, 0.5, 0.2354], ["N", 0.5, 0.8333, 0.2354], ["N", 0.5, 0.3333, 0.2354], ["N", 0.6667, 0.6667, 0.2354], ["N", 0.8333, 1.0, 0.2354], ["N", 0.6667, 0.1667, 0.2354], ["N", 0.8333, 0.5, 0.2354], ["N", 0.0, 0.8333, 0.2354], ["N", 1.0, 0.3333, 0.2354], ["H", 0.3333, 1.0, 0.2572], ["H", 0.1667, 0.1667, 0.2572], ["H", 0.3333, 0.5, 0.2572], ["H", 0.5, 0.8333, 0.2572], ["H", 0.6667, 0.6667, 0.2572], ["H", 0.6667, 0.1667, 0.2572], ["H", 0.8333, 0.5, 0.2572], ["H", 0.0, 0.8333, 0.2572], ["H", 1.0, 0.3333, 0.2572], ["O", 0.0284, 0.0656, 0.8123], ["O", 0.9536, 0.4759, 0.6409], ["Dy", 0.5971, 0.3575, 0.8917], ["O", 0.0459, 0.514, 0.9635], ["N", 0.1565, 0.2183, 0.6882], ["Si", 0.5856, 0.1429, 0.8154], ["Dy", 0.8615, 0.7469, 0.7708], ["O", 0.3288, 0.9034, 0.889], ["O", 0.5023, 0.3485, 0.6856], ["O", 0.5908, 0.1138, 0.7015], ["Dy", 0.9836, 0.364, 0.9236], ["N", 0.8416, 0.1322, 0.7], ["O", 0.7944, 0.8282, 0.8253], ["O", 0.809, 0.9397, 0.9042], ["Dy", 0.6552, 0.0052, 0.6657], ["Si", 0.4435, 0.8894, 0.8195], ["Dy", 0.9303, 0.8177, 0.9099], ["Dy", 0.6485, 0.7811, 0.7175], ["O", 0.3609, 0.2703, 0.9177], ["O", 0.1462, 0.3035, 0.6373], ["O", 0.2972, 0.6387, 0.6365], ["O", 0.9992, 0.9396, 0.8633], ["O", 0.2801, 0.7779, 0.8264], ["O", 0.3247, 0.1646, 0.9656], ["O", 0.7143, 0.1894, 0.7489], ["O", 0.6677, 0.555, 0.921], ["Dy", 0.9903, 0.0837, 0.7204], ["N", 0.4872, 0.7906, 0.685], ["Si", 0.9235, 0.9772, 0.8372], ["O", 0.2072, 0.5633, 0.7615], ["Si", 0.1951, 0.9187, 0.7202], ["N", 0.6079, 0.3087, 0.8086], ["Si", 0.8691, 0.8675, 0.6512], ["O", 0.5008, 0.3119, 0.757], ["Dy", 0.79, 0.4899, 0.6629], ["N", 0.0202, 0.013, 0.6396], ["Si", 0.4754, 0.333, 0.6514], ["O", 0.8215, 0.4391, 0.9195], ["O", 0.5403, 0.8191, 0.8116], ["Si", 0.8971, 0.7615, 0.7064], ["O", 0.8179, 0.1843, 0.8983], ["Dy", 0.506, 0.6233, 0.9326], ["O", 0.1304, 0.9771, 0.919], ["Si", 0.2648, 0.4626, 0.8705], ["Dy", 0.4705, 0.0605, 0.7442], ["Dy", 0.3367, 0.0114, 0.9338], ["N", 0.8875, 0.4952, 0.8245], ["O", 0.9797, 0.3599, 0.7435], ["N", 0.2466, 0.8264, 0.7409], ["O", 0.0264, 0.8716, 0.7285], ["Si", 0.7624, 0.5106, 0.9415], ["O", 0.4467, 0.4491, 0.9623], ["O", 0.8798, 0.0837, 0.8542], ["Si", 0.751, 0.2047, 0.7138], ["Si", 0.545, 0.3952, 0.7869], ["O", 0.7483, 0.1751, 0.8097], ["O", 0.4218, 0.4116, 0.8028], ["O", 0.613, 0.3203, 0.6378], ["O", 0.3364, 0.5006, 0.9018], ["Dy", 0.3808, 0.5573, 0.6696], ["O", 0.7665, 0.6695, 0.7275], ["N", 0.5012, 0.4916, 0.6401], ["O", 0.71, 0.3036, 0.8598], ["O", 0.4782, 0.9707, 0.6381], ["Dy", 0.5553, 0.6237, 0.8261], ["Si", 0.8906, 0.0927, 0.8899], ["Dy", 0.1923, 0.2749, 0.8076], ["Dy", 0.1534, 0.7233, 0.7847], ["O", 0.8518, 0.7143, 0.6388], ["O", 0.8458, 0.1949, 0.9583], ["N", 0.4827, 0.0109, 0.7918], ["O", 0.047, 0.1939, 0.9017], ["O", 0.025, 0.7974, 0.802], ["N", 0.6432, 0.8245, 0.9546], ["Si", 0.1073, 0.3932, 0.7652], ["Dy", 0.6748, 0.0296, 0.934], ["O", 0.3241, 0.6514, 0.9613], ["O", 0.1081, 0.4554, 0.8718], ["O", 0.8693, 0.6602, 0.9577], ["O", 0.5009, 0.0126, 0.9609], ["O", 0.9366, 0.6546, 0.6918], ["Si", 0.3215, 0.2962, 0.9495], ["Dy", 0.9901, 0.3122, 0.6679], ["O", 0.5466, 0.8708, 0.7456], ["N", 0.5186, 0.0256, 0.8447], ["O", 0.7277, 0.8673, 0.638], ["O", 0.9486, 0.5921, 0.7614], ["Dy", 0.8447, 0.3766, 0.78], ["N", 0.3192, 0.1912, 0.6403], ["Si", 0.1843, 0.6533, 0.9502], ["O", 0.8304, 0.3676, 0.6987], ["Dy", 0.3637, 0.3197, 0.7214], ["O", 0.287, 0.0834, 0.7294], ["O", 0.1887, 0.5676, 0.6931], ["O", 0.2015, 0.8918, 0.6869], ["Dy", 0.9039, 0.7017, 0.8406], ["O", 0.6687, 0.5632, 0.7876], ["O", 0.003, 0.7115, 0.8806], ["Dy", 0.0214, 0.5545, 0.7203], ["Si", 0.7176, 0.4186, 0.8362], ["O", 0.2291, 0.3138, 0.8552], ["O", 0.4028, 0.1639, 0.8697], ["O", 0.1961, 0.8027, 0.9607], ["Dy", 0.6912, 0.9821, 0.779], ["O", 0.8252, 0.1728, 0.6388], ["N", 0.8549, 0.8642, 0.6874], ["O", 0.4459, 0.5575, 0.7173], ["O", 0.5423, 0.1153, 0.9059], ["Dy", 0.1827, 0.6934, 0.8725], ["Dy", 0.3525, 0.6973, 0.7284], ["Dy", 0.9194, 0.3193, 0.8429], ["O", 0.8186, 0.9188, 0.7538], ["Dy", 0.3129, 0.806, 0.6639], ["O", 0.1776, 0.2963, 0.7564], ["Dy", 0.1981, 0.1366, 0.884], ["Si", 0.1626, 0.1701, 0.6537], ["N", 0.0453, 0.3582, 0.7995], ["Si", 0.4548, 0.0506, 0.8755], ["O", 0.665, 0.3909, 0.9642], ["O", 0.3698, 0.5886, 0.8497], ["O", 0.18, 0.2992, 0.9594], ["O", 0.1601, 0.6212, 0.9172], ["N", 0.6672, 0.5243, 0.8525]]}, "definitions": "The barrier for holes is the channel's valence edge less the insulator's, and that for electrons is the insulator's conduction edge less the channel's. By our own rule, the glass's valence edge passes over one filled level for every 20 anions, which in oxides usually puts it 0.2 to 0.7 eV under the highest, and with nitrogen can put it further. Its conduction edge passes over up to as many empty levels that are spread over fewer than ten atoms.", "run_times": ["r²SCAN and HSE06 on the channel's crystal in our DFT code (4 atoms): 11 s on 16 vCPUs (Intel Xeon).", "melt, quench and vibrations of the glass with PET-MAD, 6 runs (107 atoms): 843 to 2,946 s each on 4 vCPUs (AMD EPYC, Intel Xeon).", "r²SCAN relaxation of the glass in our DFT code, 6 runs (107 atoms): 117 to 665 s each on 16 vCPUs (AMD EPYC, Intel Xeon).", "levels of the glass in our DFT code, once with HSE06 and twice with dielectric-dependent PBE0, 6 runs (107 atoms): 347 to 951 s each on 16 vCPUs (Intel Xeon).", "melt and quench of the insulator on the channel with PET-MAD, 10 runs (291 atoms): 682 to 3,640 s each on 16 vCPUs (AMD EPYC, Intel Xeon).", "r²SCAN relaxation of the stack in our DFT code, 10 runs (381 atoms): 353 to 1,238 s each on 16 vCPUs (AMD EPYC, Intel Xeon)."]}